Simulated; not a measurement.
{"formula": "SrCrO3", "space_group": "P4/mmm", "property": "effective masses", "method": {"name": "HSE06 without spin–orbit coupling or phonons, as the bare bands' conductivity masses, averaged over each edge's carriers at 300 K", "program": "dft"}, "notes": ["The masses are averaged over any magnetic domains, with the moments held in their order, which a real crystal may have lost at 300 K.", "Holes at 300 K, from the DFT code's levels in HSE06, without spin–orbit coupling, which isn't set up here for magnets. The sums are on a k-mesh of 3,240 points, which is filled where there are carriers. HSE06's levels were found at 211 distinct points, and give a gap of 0.16 eV.", "HSE06 can hold up moments and open a false gap in a compound that is really a metal, as many with one d electron or a mixed valence are.", "The remaining notes are on the crystal's structure and ground state.", "r²SCAN+U can choose the wrong magnetic order, or give one to a crystal that really has none.", "With a U, an order of the d orbitals can distort a crystal far more than it really does."], "caution": "Some of these results are doubtful; see the notes after them.", "structure": {"cell": {"a": 3.786, "c": 3.883}, "sites": [["Sr", "1a", 0, 0, 0], ["Cr", "1d", 0.5, 0.5, 0.5], ["O", "1c", 0.5, 0.5, 0], ["O", "2e", 0, 0.5, 0.5]], "relaxed_in": "r²SCAN+U (U = 1 eV on Cr)", "starting_structure": "a calculated one from the Materials Project"}, "values": {"electron_mass_mₑ": 0.29, "electron_mass_in_the_lightest_direction_mₑ": 0.19, "electron_mass_in_the_heaviest_direction_mₑ": "over 50", "electron_density_of_states_mass_mₑ": 0.99, "effective_density_of_conduction_states_at_300_K_per_cm3": 2.5e+19, "hole_mass_mₑ": 2.3, "hole_mass_in_the_lightest_direction_mₑ": 1.2, "hole_mass_in_the_heaviest_direction_mₑ": 4.7, "hole_density_of_states_mass_mₑ": 4.3, "effective_density_of_valence_states_at_300_K_per_cm3": 2.3e+20}, "ground_state": {"method": "r²SCAN+U", "program": "dft", "energy_above_hull_meV_per_atom": 46, "magnetic_order": "antiferromagnetic", "kind_of_order_is_decided_in_this_method": false}, "notes_on_the_results": {"notes": ["Electrons at 300 K, from the DFT code's levels in HSE06, without spin–orbit coupling, which isn't set up here for magnets. The sums are on a k-mesh of 13,824 points, which is filled where there are carriers. HSE06's levels were found at 40 distinct points, and give a gap of 0.16 eV.", "Over all their valleys, the conductivity mass is 0.19 mₑ in the ab plane and over 1000 along c, with a harmonic mean of 0.29. The density-of-states mass is 0.99 mₑ, and so the complexity factor is 6.5, which is that mass over the conductivity mass's harmonic mean in all three directions, both unrounded, to the power 3/2. Among the calculated states within 0.1 eV of the edge, the next band of its spin lies at least 1.73 eV higher at the same wavevector.", "A mass over 50 mₑ is only rough.", "The magnetic cell is twice as large as the crystal's primitive cell. That folds the bands, so the next band can be the same one, brought from another wavevector.", "The least direct gap is only 0.38 eV. Light masses often go nearly as that gap, and then share HSE06's error in it. Their mean at 300 K can be well above the mass at the edge itself.", "Over all their valleys, the conductivity mass is 4.66 mₑ in the ab plane and 1.18 along c, with a harmonic mean of 2.35. The density-of-states mass is 4.35 mₑ, and so the complexity factor is 2.5, which is that mass over the conductivity mass's harmonic mean in all three directions, both unrounded, to the power 3/2. Somewhere among the calculated states within 0.1 eV of the edge, the band meets the next of its spin.", "The remaining notes are on the crystal's structure and ground state.", "The crystal's structure is within 0.1 Å of space group Pm-3m.", "The crystal's relaxation began in space group Pm-3m with 5 atoms in the primitive cell, and didn't keep that symmetry.", "Another structure of this formula, one built by analogy with a form of SrMoO₃, in space group P4/mmm, which starts out like the crystal and relaxes to a lower minimum, lies 14 meV per atom below the crystal.", "The Cr ions lie on a symmetry axis and, by a rough count from the net moment, may have their d level partly filled. Uniform strains that split it led to no clearly lower state, but no run started from a Jahn–Teller distortion that alternates from ion to ion. So r²SCAN+U could have missed a gap that needs such a distortion, or an order of the orbitals or charges.", "The crystal comes out as a metal with its U, which suits insulators: a U favours moments, and an order of charges or orbitals that would open a gap can be missed."], "on_the_method": {"known_error": "We have no test on magnets or on so narrow a gap, and in our tests on 15 crystals without moments and with gaps over 1 eV, HSE06's electron masses were typically 10% from the measured ones, while holes' are less sure."}}, "run_times": {"this_property": ["HSE06 single point with band energies, 28 runs (10 atoms, 128 k-points, spin-polarised): from 1.8 min (bands at 3 k-points) to 7.7 min (bands at 16 k-points) on 16 vCPUs, summing to 1.8 h.", "PBEsol+U single point, 4 runs (10 atoms, 32 k-points, spin-polarised): 3 to 20 s each on 4 vCPUs (AMD EPYC), summing to 38 s.", "PBEsol+U search for the lowest filling of the orbitals (10 atoms, 32 k-points, spin-polarised, light settings): 24 s on 4 vCPUs (AMD EPYC).", "Together these used 29 vCPU-hours."]}}